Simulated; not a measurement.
{"formula": "Sr2HgI4", "space_group": "R-3m", "property": "effective masses", "method": {"name": "r²SCAN+rVV10 without spin–orbit coupling or phonons, as the bare bands' conductivity masses, averaged over each edge's carriers at 300 K", "program": "The DFT code and BoltzTraP2 26.3.1", "known_error": "We have no test on bands as narrow as its holes', whose masses depend strongly on the functional, and whose real carriers often hop as small polarons, while in our tests the electrons' masses of 12 semiconductors were 8% off HSE06's."}, "notes": ["A carrier's mass is the harmonic mean over directions.", "The distance to the next band is the least at one k-point, among the states within 0.1 eV of the edge.", "A density-of-states mass gives the effective density of states at 300 K, and can lie under the conductivity mass where a band isn't parabolic.", "Spin–orbit coupling on its heavy atoms can change the masses markedly.", "Values are capped at 50 mₑ. A heavier mass is only rough, and the interpolation's noise can make it far too light.", "Coordinates of k are in the reciprocal axes of the conventional cell.", "The remaining notes are on the crystal's structure and ground state.", "The gap of a halide in r²SCAN+rVV10 is typically 25 to 35% too narrow, by our tests.", "With spin–orbit coupling a gap in r²SCAN+rVV10 is usually too narrow, so it needn't be nearer the real one than the gap without."], "structure": {"cell": {"a": 4.718, "c": 49.062}, "sites": [["Sr", "6c", 0, 0, 0.4286], ["Hg", "3a", 0, 0, 0], ["I", "6c", 0, 0, 0.1324], ["I", "6c", 0, 0, 0.2752]], "relaxed_in": "r²SCAN+rVV10", "starting_structure": "a calculated one from the Alexandria database"}, "values": {"electron_mass_mₑ": 0.84, "electron_masses_by_direction_mₑ": {"in the ab plane": 0.56, "along c": "over 50"}, "electron_density_of_states_mass_mₑ": 2.9, "effective_density_of_conduction_states_at_300_K_per_cm3": 1.2e+20, "conduction_bottom_at": "zone-boundary point k = (0, 0.5, 1)", "distance_to_the_next_conduction_band_eV": 0.12, "hole_mass_mₑ": 4.2, "hole_masses_by_direction_mₑ": {"in the ab plane": 8.9, "along c": 2.0}, "hole_density_of_states_mass_mₑ": 3.3, "effective_density_of_valence_states_at_300_K_per_cm3": 1.5e+20, "valence_top_at": "zone-boundary point k = (0, 0, 1.5)", "distance_to_the_next_valence_band_eV": 0.71}, "ground_state": {"method": "r²SCAN+rVV10", "program": "dft", "energy_above_hull_meV_per_atom": 76, "magnetic_order": "none"}, "notes_on_the_results": {"notes": ["Electrons, whose edge lies at the zone-boundary point k = (0, 0.5, 1): 0.56 mₑ in the ab plane and 90 along c, with a harmonic mean of 0.84. Their density-of-states mass, with all bands and valleys, is 2.88 mₑ. At the edge's own wavevector, the next band lies 0.14 eV higher. Among the states within 0.1 eV of the edge, that vertical distance falls to about 0.12 eV."]}, "run_times": {"this_property": ["r²SCAN+rVV10 single point with band energies (7 atoms, 49 k-points, bands at 24 k-points): 14 s on 4 vCPUs (Intel Xeon).", "r²SCAN+rVV10 single point with band energies, 5 runs (7 atoms, 49 k-points): from 12 s (bands at 252 k-points) to 37 s (bands at 320 k-points) on 16 vCPUs (Intel Xeon), summing to 97 s.", "BoltzTraP2, band interpolation and Boltzmann transport (7 atoms, 4 bands, 632 irreducible k-points): 12 s on 4 vCPUs (AMD EPYC).", "Together these used 28 vCPU-minutes."]}}